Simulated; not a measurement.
{"formula": "LuCoC2", "space_group": "Amm2", "property": "surface energy and work function", "of": {"face": "(0 1 1)", "terminations": ["Lu, with C at 0.54 Å beneath it as cut", "Co, with C at 0.55 Å beneath it as cut"]}, "method": {"name": "r²SCAN on a slab", "program": "dft", "known_error": "In our r²SCAN tests, work functions were 0.2 eV too low on average and up to 0.7 (37 faces of 16 crystals), and five elements' mean surface energies within 21% of measurement; compounds' are untested."}, "notes": ["The slab has no spin, so any moment that Co would take up at the face is left out.", "The surface stress is rough: in our test on one face of a metal, it went from 0.8 to 1.9 N/m with the mesh and the thickness.", "The cut breaks 31.5 Lu–Co (2.84 to 2.89 Å), 15.7 Lu–C (2.57 Å) and 7.9 Co–C (1.90 Å) bonds per nm², for the two new faces together.", "The slab's two sides differ, so its energy and stress are their means, and any pair of numbers is in the order of the terminations.", "The slab is bare and stoichiometric. A learned potential (PET-OMat) chose its cut and starting positions, from which r²SCAN relaxed it, with its middle held. A reconstruction may have been missed, and no other thickness was tried."], "caution": "Some of these results are doubtful; see the notes after them.", "values": {"mean_surface_energy_J_per_m2": 2.54, "work_function_eV": [1.93, 4.11], "mean_tensile_surface_stress_averaged_over_directions_N_per_m": 1.6, "outer_atoms_move_out_from_slab_middle_A": [{"Lu": -0.27}, {"Co": -0.12}]}, "structure": {"cell": {"a": 3.435, "b": 4.442, "c": 5.911}, "sites": [["Lu", "2a", 0, 0, 0], ["Co", "2b", 0.5, 0, 0.3833], ["C", "4e", 0.5, 0.1549, 0.6928]], "relaxed_in": "r²SCAN", "starting_structure": "a calculated one from the Materials Project", "slab": {"atoms": 16, "thickness_A": 14.2, "surface_cell": {"a": 3.43, "b": 3.7, "gamma": 90.0}}}, "ground_state": {"method": "r²SCAN", "program": "dft", "energy_above_hull_meV_per_atom": 0, "magnetic_order": "none"}, "notes_on_the_results": {"notes": ["The final run, on a finer mesh than the relaxation's, leaves forces of up to 0.09 eV/Å, so the moves are rough.", "Another cut of this face gives 2.73 J/m², as the mean of its two sides.", "The remaining notes are on the crystal's structure and ground state.", "Learned potentials relaxed some other structures of this formula and put them higher, and DFT didn't calculate them, so one may still be lower."]}, "run_times": {"this_property": ["The learned potential PET-OMat, first guess at the structure, which DFT may not use (4 atoms): 8 s on 4 vCPUs (Intel Xeon).", "The learned potential PET-OMat, screening and relaxations of candidate slabs, 3 runs (at most 112 atoms): from 40 s (1 face) to 3.6 min (12 faces) on 16 vCPUs, summing to 5.0 min.", "r²SCAN relaxation in a fixed cell, 4 runs (cell with vacuum): from 31 s (16 atoms, 110 k-points, 6 steps) to 68 s (32 atoms, 60 k-points, 6 steps) on 16 vCPUs (AMD EPYC), summing to 3.6 min.", "r²SCAN single point, 6 runs: from 15 s (8 atoms, 2,470 k-points) to 72 s (24 atoms, 165 k-points, cell with vacuum) on 16 vCPUs (AMD EPYC), summing to 4.5 min.", "r²SCAN single point, 2 runs (4 atoms): 60 s (4,560 k-points) and 97 s (4,455 k-points) on 4 vCPUs (Intel Xeon).", "Together these used 3.7 vCPU-hours.", "These runs were for 4 cuts of its faces together."]}}